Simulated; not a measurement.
{"material": "amorphous Al₀.₉Ge₀.₁O₁.₅₅ on GaN", "family": "amorphous insulators on GaN and silicon carbide", "design": {"channel": "GaN", "host": "Al", "guest": "Ge", "share": 0.1, "nitrogen": 0}, "what": "one periodic stack of amorphous Al₀.₉Ge₀.₁O₁.₅₅ and GaN(0001), with two interfaces", "formula": "Al46Ga120Ge5H18N120O88", "method": "Quenched from the melt with the learned potential PET-MAD, and partly relaxed in r²SCAN with the channel's inner planes held. The barriers use this stack's line-up, HSE06 edges for the channel, and dielectric-dependent PBE0 edges for the vibrating glass. The channel is two mirrored halves, whose backs are capped with hydrogen and face each other across a gap.", "check_against_measurements": {"summary": "Barriers for holes were compared with 18 photoemission values from three groups, mostly of simple oxides on GaN. A change of insulator within one group's values was 0.63 eV off, against 1.03 eV for predicting no change, but among the metal oxides alone it was hardly better than predicting no change. Barriers for electrons failed the same check (1.6 eV off, no better than no change), and oxynitrides, the interface's own dipole and the other properties are unchecked.", "properties": {"barrier for holes": {"bar": "missed, with an error in a change of 0.63 eV, where 0.5 was allowed and predicting no change gives 1.03", "least_change_taken_as_resolved": "0.65 eV"}}, "failed": {"barrier for electrons": "an error in a change of 1.63 eV, against a bar of 0.50 and 1.60 for predicting no change"}}, "known_limit": "Against 12 measured cases on GaN and SiC, ten of this method's conduction edges were within about 0.8 eV, as often high as low. MgO's was about 3 eV too low, and that of an oxide of Al and Ti 1.5 eV too high. So a change in the barrier for electrons between insulators was no better than predicting none.", "caveats": ["By our own rule, a cell is partly crystallised if its cations' strongest Bragg peak is over half a perfect crystal's. Glassy ones have 0.15 to 0.4 of it, and some lie between.", "The hybrid's gaps of these glasses can miss those of real films by about 2 eV either way. Silica's is 9.9 eV against a measured 8.9 (Afanas'ev and Stesmans, 2000), and MgO's barriers on GaN are 2.3 eV for holes and 0.1 for electrons, against a measured 1.2 and 2.8 (Supardan and colleagues, 2019)."], "against_photoemission": "This very pair wasn't compared. In the check's Al₂O₃ on GaN, the insulator's conduction edge over the channel's valence edge is 0.13 eV above the median of 3 series of measurements (whose values span 0.8 eV), and the barrier for holes is within 0.1 eV of the median of 2 series of measurements (whose values span 0.8 eV). This design may miss by another amount.", "quench_ps": 13.8, "partly_crystallised": false, "strongest_bragg_peak_of_the_cations": 0.179, "barriers_ev": {"electrons": 3.01, "holes": 0.845}, "r2scan_gap_at_one_k_point_ev": 1.049, "largest_force_left_ev_angstrom": 0.133, "structure_from_learned_potential": {"lattice_angstrom": [[9.567, 5.524, 0.0], [-9.567, 5.524, 0.0], [0.0, 0.0, 46.369]], "sites_fractional": [["Ga", 0.0037, 0.4921, 0.6035], ["Ga", 0.1629, 0.8292, 0.6025], ["Ga", 0.997, 0.992, 0.6027], ["Ga", 0.1631, 0.3264, 0.604], ["Ga", 0.3375, 0.6728, 0.6028], ["Ga", 0.3389, 0.1661, 0.6053], ["Ga", 0.4992, 0.4991, 0.6041], ["Ga", 0.6637, 0.8279, 0.6068], ["Ga", 0.5083, 0.0014, 0.6068], ["Ga", 0.6711, 0.3386, 0.606], ["Ga", 0.8308, 0.6648, 0.6016], ["Ga", 0.8339, 0.169, 0.6065], ["N", 0.1655, 0.6634, 0.5898], ["N", 0.3367, 0.9976, 0.5932], ["N", 0.1697, 0.1613, 0.5915], ["N", 0.3284, 0.4979, 0.5919], ["N", 0.5058, 0.8374, 0.5904], ["N", 0.5018, 0.3309, 0.5915], ["N", 0.6645, 0.6665, 0.5898], ["N", 0.8314, 0.9989, 0.5935], ["N", 0.6687, 0.1706, 0.5919], ["N", 0.8382, 0.4987, 0.5914], ["N", 0.9984, 0.8305, 0.5888], ["N", 0.9992, 0.3259, 0.5899], ["Ga", 0.1663, 0.6658, 0.5483], ["Ga", 0.3348, 0.0, 0.5496], ["Ga", 0.1676, 0.1661, 0.5488], ["Ga", 0.3326, 0.4998, 0.5491], ["Ga", 0.5015, 0.8347, 0.5489], ["Ga", 0.5007, 0.333, 0.5491], ["Ga", 0.6659, 0.6674, 0.5485], ["Ga", 0.8319, 0.9998, 0.5498], ["Ga", 0.667, 0.1673, 0.5496], ["Ga", 0.8338, 0.4991, 0.5488], ["Ga", 0.9998, 0.8329, 0.5476], ["Ga", 0.9995, 0.3319, 0.5484], ["N", 0.0, 0.5, 0.5353], ["N", 0.1667, 0.8333, 0.5353], ["N", 0.0, 0.0, 0.5353], ["N", 0.1667, 0.3333, 0.5353], ["N", 0.3333, 0.6667, 0.5353], ["N", 0.3333, 0.1667, 0.5353], ["N", 0.5, 0.5, 0.5353], ["N", 0.6667, 0.8333, 0.5353], ["N", 0.5, 0.0, 0.5353], ["N", 0.6667, 0.3333, 0.5353], ["N", 0.8333, 0.6667, 0.5353], ["N", 0.8333, 0.1667, 0.5353], ["Ga", 0.0, 0.5, 0.4931], ["Ga", 0.1667, 0.8333, 0.4931], ["Ga", 0.0, 0.0, 0.4931], ["Ga", 0.1667, 0.3333, 0.4931], ["Ga", 0.3333, 0.6667, 0.4931], ["Ga", 0.3333, 0.1667, 0.4931], ["Ga", 0.5, 0.5, 0.4931], ["Ga", 0.6667, 0.8333, 0.4931], ["Ga", 0.5, 0.0, 0.4931], ["Ga", 0.6667, 0.3333, 0.4931], ["Ga", 0.8333, 0.6667, 0.4931], ["Ga", 0.8333, 0.1667, 0.4931], ["N", 0.1667, 0.6667, 0.4793], ["N", 0.3333, 1.0, 0.4793], ["N", 0.1667, 0.1667, 0.4793], ["N", 0.3333, 0.5, 0.4793], ["N", 0.5, 0.8333, 0.4793], ["N", 0.5, 0.3333, 0.4793], ["N", 0.6667, 0.6667, 0.4793], ["N", 0.8333, 1.0, 0.4793], ["N", 0.6667, 0.1667, 0.4793], ["N", 0.8333, 0.5, 0.4793], ["N", 0.0, 0.8333, 0.4793], ["N", 1.0, 0.3333, 0.4793], ["Ga", 0.1667, 0.6667, 0.4371], ["Ga", 0.3333, 1.0, 0.4371], ["Ga", 0.1667, 0.1667, 0.4371], ["Ga", 0.3333, 0.5, 0.4371], ["Ga", 0.5, 0.8333, 0.4371], ["Ga", 0.5, 0.3333, 0.4371], ["Ga", 0.6667, 0.6667, 0.4371], ["Ga", 0.8333, 1.0, 0.4371], ["Ga", 0.6667, 0.1667, 0.4371], ["Ga", 0.8333, 0.5, 0.4371], ["Ga", 0.0, 0.8333, 0.4371], ["Ga", 1.0, 0.3333, 0.4371], ["N", 0.0, 0.5, 0.4233], ["N", 0.1667, 0.8333, 0.4233], ["N", 0.0, 0.0, 0.4233], ["N", 0.1667, 0.3333, 0.4233], ["N", 0.3333, 0.6667, 0.4233], ["N", 0.3333, 0.1667, 0.4233], ["N", 0.5, 0.5, 0.4233], ["N", 0.6667, 0.8333, 0.4233], ["N", 0.5, 0.0, 0.4233], ["N", 0.6667, 0.3333, 0.4233], ["N", 0.8333, 0.6667, 0.4233], ["N", 0.8333, 0.1667, 0.4233], ["Ga", 0.0, 0.5, 0.3811], ["Ga", 0.1667, 0.8333, 0.3811], ["Ga", 0.0, 0.0, 0.3811], ["Ga", 0.1667, 0.3333, 0.3811], ["Ga", 0.3333, 0.6667, 0.3811], ["Ga", 0.3333, 0.1667, 0.3811], ["Ga", 0.5, 0.5, 0.3811], ["Ga", 0.6667, 0.8333, 0.3811], ["Ga", 0.5, 0.0, 0.3811], ["Ga", 0.6667, 0.3333, 0.3811], ["Ga", 0.8333, 0.6667, 0.3811], ["Ga", 0.8333, 0.1667, 0.3811], ["N", 0.1667, 0.6667, 0.3672], ["N", 0.3333, 1.0, 0.3672], ["N", 0.1667, 0.1667, 0.3672], ["N", 0.3333, 0.5, 0.3672], ["N", 0.5, 0.8333, 0.3672], ["N", 0.5, 0.3333, 0.3672], ["N", 0.6667, 0.6667, 0.3672], ["N", 0.8333, 1.0, 0.3672], ["N", 0.6667, 0.1667, 0.3672], ["N", 0.8333, 0.5, 0.3672], ["N", 0.0, 0.8333, 0.3672], ["N", 1.0, 0.3333, 0.3672], ["H", 0.3333, 1.0, 0.3453], ["H", 0.1667, 0.1667, 0.3453], ["H", 0.3333, 0.5, 0.3453], ["H", 0.5, 0.8333, 0.3453], ["H", 0.6667, 0.6667, 0.3453], ["H", 0.6667, 0.1667, 0.3453], ["H", 0.8333, 0.5, 0.3453], ["H", 0.0, 0.8333, 0.3453], ["H", 1.0, 0.3333, 0.3453], ["Ga", 0.0056, 0.5026, 0.9997], ["Ga", 0.1684, 0.8313, 0.0014], ["Ga", 0.0043, 0.0019, 0.9989], ["Ga", 0.1702, 0.339, 0.0005], ["Ga", 0.3421, 0.666, 0.9983], ["Ga", 0.338, 0.1633, 0.0008], ["Ga", 0.5018, 0.4952, 0.0038], ["Ga", 0.6718, 0.8302, 1.0], ["Ga", 0.4999, 0.9932, 0.0014], ["Ga", 0.6661, 0.3302, 0.0017], ["Ga", 0.8409, 0.6678, 0.9976], ["Ga", 0.8339, 0.1695, 0.0007], ["N", 0.1744, 0.6666, 0.0132], ["N", 0.3337, 0.9965, 0.0148], ["N", 0.1712, 0.1694, 0.0122], ["N", 0.3359, 0.5006, 0.0151], ["N", 0.5061, 0.8296, 0.014], ["N", 0.5007, 0.3273, 0.016], ["N", 0.6737, 0.6641, 0.0134], ["N", 0.8362, 0.0017, 0.0129], ["N", 0.6648, 0.162, 0.0144], ["N", 0.8368, 0.5006, 0.0127], ["N", 0.0023, 0.8342, 0.0136], ["N", 0.0024, 0.3351, 0.0143], ["Ga", 0.1683, 0.6664, 0.0557], ["Ga", 0.3334, 0.9997, 0.0566], ["Ga", 0.1672, 0.1671, 0.0554], ["Ga", 0.3331, 0.5005, 0.0565], ["Ga", 0.5005, 0.8321, 0.056], ["Ga", 0.4999, 0.332, 0.0572], ["Ga", 0.6686, 0.6669, 0.0559], ["Ga", 0.8337, 0.0003, 0.0555], ["Ga", 0.6663, 0.1658, 0.0563], ["Ga", 0.8342, 0.5009, 0.0555], ["Ga", 0.9999, 0.8333, 0.0558], ["Ga", 0.0004, 0.3339, 0.0562], ["N", 0.0, 0.5, 0.0698], ["N", 0.1667, 0.8333, 0.0698], ["N", 0.0, 0.0, 0.0698], ["N", 0.1667, 0.3333, 0.0698], ["N", 0.3333, 0.6667, 0.0698], ["N", 0.3333, 0.1667, 0.0698], ["N", 0.5, 0.5, 0.0698], ["N", 0.6667, 0.8333, 0.0698], ["N", 0.5, 0.0, 0.0698], ["N", 0.6667, 0.3333, 0.0698], ["N", 0.8333, 0.6667, 0.0698], ["N", 0.8333, 0.1667, 0.0698], ["Ga", 0.0, 0.5, 0.112], ["Ga", 0.1667, 0.8333, 0.112], ["Ga", 0.0, 0.0, 0.112], ["Ga", 0.1667, 0.3333, 0.112], ["Ga", 0.3333, 0.6667, 0.112], ["Ga", 0.3333, 0.1667, 0.112], ["Ga", 0.5, 0.5, 0.112], ["Ga", 0.6667, 0.8333, 0.112], ["Ga", 0.5, 0.0, 0.112], ["Ga", 0.6667, 0.3333, 0.112], ["Ga", 0.8333, 0.6667, 0.112], ["Ga", 0.8333, 0.1667, 0.112], ["N", 0.1667, 0.6667, 0.1258], ["N", 0.3333, 1.0, 0.1258], ["N", 0.1667, 0.1667, 0.1258], ["N", 0.3333, 0.5, 0.1258], ["N", 0.5, 0.8333, 0.1258], ["N", 0.5, 0.3333, 0.1258], ["N", 0.6667, 0.6667, 0.1258], ["N", 0.8333, 1.0, 0.1258], ["N", 0.6667, 0.1667, 0.1258], ["N", 0.8333, 0.5, 0.1258], ["N", 0.0, 0.8333, 0.1258], ["N", 1.0, 0.3333, 0.1258], ["Ga", 0.1667, 0.6667, 0.168], ["Ga", 0.3333, 1.0, 0.168], ["Ga", 0.1667, 0.1667, 0.168], ["Ga", 0.3333, 0.5, 0.168], ["Ga", 0.5, 0.8333, 0.168], ["Ga", 0.5, 0.3333, 0.168], ["Ga", 0.6667, 0.6667, 0.168], ["Ga", 0.8333, 1.0, 0.168], ["Ga", 0.6667, 0.1667, 0.168], ["Ga", 0.8333, 0.5, 0.168], ["Ga", 0.0, 0.8333, 0.168], ["Ga", 1.0, 0.3333, 0.168], ["N", 0.0, 0.5, 0.1818], ["N", 0.1667, 0.8333, 0.1818], ["N", 0.0, 0.0, 0.1818], ["N", 0.1667, 0.3333, 0.1818], ["N", 0.3333, 0.6667, 0.1818], ["N", 0.3333, 0.1667, 0.1818], ["N", 0.5, 0.5, 0.1818], ["N", 0.6667, 0.8333, 0.1818], ["N", 0.5, 0.0, 0.1818], ["N", 0.6667, 0.3333, 0.1818], ["N", 0.8333, 0.6667, 0.1818], ["N", 0.8333, 0.1667, 0.1818], ["Ga", 0.0, 0.5, 0.224], ["Ga", 0.1667, 0.8333, 0.224], ["Ga", 0.0, 0.0, 0.224], ["Ga", 0.1667, 0.3333, 0.224], ["Ga", 0.3333, 0.6667, 0.224], ["Ga", 0.3333, 0.1667, 0.224], ["Ga", 0.5, 0.5, 0.224], ["Ga", 0.6667, 0.8333, 0.224], ["Ga", 0.5, 0.0, 0.224], ["Ga", 0.6667, 0.3333, 0.224], ["Ga", 0.8333, 0.6667, 0.224], ["Ga", 0.8333, 0.1667, 0.224], ["N", 0.1667, 0.6667, 0.2379], ["N", 0.3333, 1.0, 0.2379], ["N", 0.1667, 0.1667, 0.2379], ["N", 0.3333, 0.5, 0.2379], ["N", 0.5, 0.8333, 0.2379], ["N", 0.5, 0.3333, 0.2379], ["N", 0.6667, 0.6667, 0.2379], ["N", 0.8333, 1.0, 0.2379], ["N", 0.6667, 0.1667, 0.2379], ["N", 0.8333, 0.5, 0.2379], ["N", 0.0, 0.8333, 0.2379], ["N", 1.0, 0.3333, 0.2379], ["H", 0.3333, 1.0, 0.2598], ["H", 0.1667, 0.1667, 0.2598], ["H", 0.3333, 0.5, 0.2598], ["H", 0.5, 0.8333, 0.2598], ["H", 0.6667, 0.6667, 0.2598], ["H", 0.6667, 0.1667, 0.2598], ["H", 0.8333, 0.5, 0.2598], ["H", 0.0, 0.8333, 0.2598], ["H", 1.0, 0.3333, 0.2598], ["Al", 0.7227, 0.2578, 0.9391], ["Al", 0.9657, 0.9631, 0.8293], ["O", 0.8237, 0.5882, 0.7763], ["Ge", 0.3806, 0.921, 0.726], ["O", 0.1897, 0.4103, 0.6864], ["O", 0.5169, 0.5357, 0.764], ["Al", 0.152, 0.9773, 0.7175], ["Al", 0.1917, 0.6698, 0.7622], ["O", 0.0433, 0.2962, 0.7624], ["O", 0.0486, 0.675, 0.9046], ["O", 0.7833, 0.2918, 0.7474], ["O", 0.0113, 0.573, 0.7394], ["O", 0.026, 0.841, 0.6961], ["Ge", 0.2365, 0.2623, 0.8282], ["Al", 0.9032, 0.2502, 0.891], ["O", 0.8838, 0.701, 0.9567], ["Al", 0.8995, 0.2331, 0.7359], ["Al", 0.027, 0.6762, 0.941], ["O", 0.8412, 0.2257, 0.9628], ["O", 0.019, 0.5237, 0.959], ["O", 0.1558, 0.3693, 0.8231], ["Al", 0.3354, 0.0054, 0.876], ["Al", 0.762, 0.9589, 0.7753], ["O", 0.1787, 0.6619, 0.6894], ["O", 0.6077, 0.4164, 0.9163], ["O", 0.7313, 0.6552, 0.8157], ["O", 0.0294, 0.8581, 0.8148], ["O", 0.3133, 0.939, 0.9108], ["O", 0.9912, 0.9931, 0.9595], ["O", 0.9577, 0.6056, 0.8428], ["O", 0.9135, 0.267, 0.6983], ["O", 0.1727, 0.8309, 0.9605], ["O", 0.4237, 0.3356, 0.6978], ["O", 0.0149, 0.961, 0.6434], ["Al", 0.6915, 0.6428, 0.7787], ["O", 0.2029, 0.8685, 0.8545], ["Al", 0.7493, 0.5234, 0.6675], ["O", 0.3657, 0.8204, 0.7589], ["O", 0.444, 0.6624, 0.6821], ["O", 0.4169, 0.3282, 0.8254], ["Al", 0.606, 0.235, 0.7353], ["O", 0.3297, 0.0191, 0.7919], ["Al", 0.4891, 0.8348, 0.664], ["O", 0.1021, 0.2469, 0.6424], ["Al", 0.4969, 0.4063, 0.7365], ["O", 0.3799, 0.6475, 0.9595], ["O", 0.9208, 0.0289, 0.7983], ["Ge", 0.5987, 0.5553, 0.9027], ["Al", 0.0739, 0.4012, 0.7934], ["O", 0.1554, 0.0762, 0.905], ["O", 0.3088, 0.3757, 0.7389], ["O", 0.1879, 0.8345, 0.7312], ["O", 0.5584, 0.0238, 0.6464], ["O", 0.6805, 0.8068, 0.9599], ["Al", 0.8704, 0.4173, 0.839], ["O", 0.3664, 0.8426, 0.8155], ["O", 0.2543, 0.358, 0.8695], ["Al", 0.9382, 0.6748, 0.8072], ["Al", 0.6606, 0.6969, 0.8442], ["Al", 0.2105, 0.8677, 0.8134], ["O", 0.6383, 0.318, 0.9625], ["O", 0.8146, 0.8668, 0.8544], ["Al", 0.5944, 0.0207, 0.894], ["O", 0.1658, 0.3788, 0.9608], ["O", 0.9818, 0.3736, 0.8631], ["Al", 0.7565, 0.9081, 0.8873], ["Al", 0.3447, 0.5255, 0.7595], ["O", 0.3178, 0.1584, 0.6479], ["Al", 0.2555, 0.3156, 0.7047], ["Al", 0.099, 0.6928, 0.8688], ["Al", 0.5677, 0.6314, 0.6657], ["O", 0.4648, 0.443, 0.9663], ["O", 0.6686, 0.5935, 0.6878], ["O", 0.6346, 0.9858, 0.7895], ["Al", 0.972, 0.779, 0.6612], ["O", 0.3355, 0.739, 0.6399], ["Al", 0.6884, 0.1952, 0.6632], ["O", 0.1084, 0.7118, 0.7915], ["Al", 0.466, 0.9517, 0.7849], ["Al", 0.4299, 0.1926, 0.6834], ["Al", 0.53, 0.7534, 0.937], ["Al", 0.0144, 0.3278, 0.6667], ["Al", 0.051, 0.6868, 0.7091], ["O", 0.924, 0.598, 0.6799], ["O", 0.7694, 0.0831, 0.8806], ["O", 0.2052, 0.2066, 0.7906], ["O", 0.3398, 0.3234, 0.9239], ["Al", 0.407, 0.7901, 0.8477], ["O", 0.7377, 0.7237, 0.9079], ["O", 0.6883, 0.3535, 0.6471], ["O", 0.6722, 0.4275, 0.7328], ["O", 0.5919, 0.5287, 0.8651], ["O", 0.2318, 0.6347, 0.8605], ["Al", 0.5394, 0.3431, 0.8519], ["O", 0.6226, 0.8018, 0.646], ["O", 0.5953, 0.2097, 0.6935], ["Al", 0.4853, 0.3189, 0.9439], ["O", 0.4003, 0.1935, 0.8736], ["O", 0.2327, 0.5518, 0.7838], ["Al", 0.343, 0.4663, 0.9443], ["O", 0.4673, 0.5892, 0.9174], ["O", 0.1417, 0.1351, 0.6944], ["O", 0.5913, 0.1355, 0.9183], ["O", 0.4668, 0.9571, 0.8671], ["O", 0.3239, 0.0438, 0.7034], ["O", 0.4544, 0.8892, 0.6965], ["O", 0.8761, 0.9632, 0.9149], ["O", 0.8709, 0.3489, 0.9169], ["Al", 0.1604, 0.661, 0.6529], ["O", 0.7278, 0.7976, 0.765], ["Ge", 0.3377, 0.9745, 0.9461], ["Al", 0.8348, 0.4742, 0.7515], ["O", 0.0259, 0.2463, 0.9163], ["O", 0.3613, 0.139, 0.9601], ["Al", 0.1695, 0.45, 0.8573], ["O", 0.4629, 0.9448, 0.9629], ["O", 0.8434, 0.2167, 0.6455], ["O", 0.8184, 0.6708, 0.6408], ["O", 0.6939, 0.3423, 0.8471], ["O", 0.8724, 0.0671, 0.7461], ["O", 0.519, 0.0578, 0.7458], ["Al", 0.0375, 0.126, 0.7687], ["Al", 0.2748, 0.2345, 0.8908], ["Al", 0.0385, 0.0931, 0.9258], ["O", 0.929, 0.4086, 0.8044], ["O", 0.4522, 0.2427, 0.7525], ["Ge", 0.1436, 0.123, 0.6571], ["O", 0.1117, 0.7804, 0.6408], ["O", 0.1148, 0.1066, 0.8452], ["O", 0.5328, 0.7404, 0.8496], ["Al", 0.2997, 0.1377, 0.7725], ["O", 0.0616, 0.4839, 0.6419], ["O", 0.4993, 0.4918, 0.642], ["Al", 0.8354, 0.8269, 0.9406], ["Al", 0.0006, 0.3555, 0.9438], ["Al", 0.282, 0.588, 0.6985], ["O", 0.1415, 0.0593, 0.749], ["O", 0.5932, 0.8699, 0.9078], ["O", 0.283, 0.6011, 0.7345]]}, "structure_after_r2scan": {"lattice_angstrom": [[9.567, 5.524, 0.0], [-9.567, 5.524, 0.0], [0.0, 0.0, 46.369]], "sites_fractional": [["Ga", 0.0017, 0.4927, 0.6035], ["Ga", 0.1614, 0.8309, 0.6028], ["Ga", 0.9952, 0.9929, 0.603], ["Ga", 0.1622, 0.3283, 0.6044], ["Ga", 0.3358, 0.6749, 0.6034], ["Ga", 0.337, 0.167, 0.606], ["Ga", 0.497, 0.4993, 0.6044], ["Ga", 0.6604, 0.827, 0.6075], ["Ga", 0.5087, 0.0029, 0.6086], ["Ga", 0.6709, 0.3383, 0.6074], ["Ga", 0.8294, 0.6652, 0.6018], ["Ga", 0.8322, 0.1693, 0.6061], ["N", 0.1638, 0.6649, 0.5899], ["N", 0.3363, 0.999, 0.5937], ["N", 0.1681, 0.1626, 0.5917], ["N", 0.3265, 0.4998, 0.5918], ["N", 0.5044, 0.8392, 0.5908], ["N", 0.5015, 0.3314, 0.592], ["N", 0.6625, 0.6666, 0.59], ["N", 0.8291, 0.9981, 0.5934], ["N", 0.6667, 0.1707, 0.5921], ["N", 0.8362, 0.4988, 0.5914], ["N", 0.997, 0.8317, 0.5889], ["N", 0.9987, 0.3274, 0.5898], ["Ga", 0.1662, 0.666, 0.5485], ["Ga", 0.3352, 0.0004, 0.5501], ["Ga", 0.1675, 0.1664, 0.5491], ["Ga", 0.3322, 0.5001, 0.5494], ["Ga", 0.5015, 0.8352, 0.5493], ["Ga", 0.5008, 0.333, 0.5496], ["Ga", 0.6656, 0.6675, 0.5487], ["Ga", 0.8314, 0.9995, 0.55], ["Ga", 0.6662, 0.1673, 0.5501], ["Ga", 0.8334, 0.499, 0.5492], ["Ga", 0.9996, 0.8331, 0.5478], ["Ga", 0.9996, 0.3322, 0.5485], ["N", 0.0, 0.5, 0.5353], ["N", 0.1667, 0.8333, 0.5353], ["N", 0.0, 0.0, 0.5353], ["N", 0.1667, 0.3333, 0.5353], ["N", 0.3333, 0.6667, 0.5353], ["N", 0.3333, 0.1667, 0.5353], ["N", 0.5, 0.5, 0.5353], ["N", 0.6667, 0.8333, 0.5353], ["N", 0.5, 0.0, 0.5353], ["N", 0.6667, 0.3333, 0.5353], ["N", 0.8333, 0.6667, 0.5353], ["N", 0.8333, 0.1667, 0.5353], ["Ga", 0.0, 0.5, 0.4931], ["Ga", 0.1667, 0.8333, 0.4931], ["Ga", 0.0, 0.0, 0.4931], ["Ga", 0.1667, 0.3333, 0.4931], ["Ga", 0.3333, 0.6667, 0.4931], ["Ga", 0.3333, 0.1667, 0.4931], ["Ga", 0.5, 0.5, 0.4931], ["Ga", 0.6667, 0.8333, 0.4931], ["Ga", 0.5, 0.0, 0.4931], ["Ga", 0.6667, 0.3333, 0.4931], ["Ga", 0.8333, 0.6667, 0.4931], ["Ga", 0.8333, 0.1667, 0.4931], ["N", 0.1667, 0.6667, 0.4793], ["N", 0.3333, 1.0, 0.4793], ["N", 0.1667, 0.1667, 0.4793], ["N", 0.3333, 0.5, 0.4793], ["N", 0.5, 0.8333, 0.4793], ["N", 0.5, 0.3333, 0.4793], ["N", 0.6667, 0.6667, 0.4793], ["N", 0.8333, 1.0, 0.4793], ["N", 0.6667, 0.1667, 0.4793], ["N", 0.8333, 0.5, 0.4793], ["N", 0.0, 0.8333, 0.4793], ["N", 1.0, 0.3333, 0.4793], ["Ga", 0.1667, 0.6667, 0.4371], ["Ga", 0.3333, 1.0, 0.4371], ["Ga", 0.1667, 0.1667, 0.4371], ["Ga", 0.3333, 0.5, 0.4371], ["Ga", 0.5, 0.8333, 0.4371], ["Ga", 0.5, 0.3333, 0.4371], ["Ga", 0.6667, 0.6667, 0.4371], ["Ga", 0.8333, 1.0, 0.4371], ["Ga", 0.6667, 0.1667, 0.4371], ["Ga", 0.8333, 0.5, 0.4371], ["Ga", 0.0, 0.8333, 0.4371], ["Ga", 1.0, 0.3333, 0.4371], ["N", 0.0, 0.5, 0.4233], ["N", 0.1667, 0.8333, 0.4233], ["N", 0.0, 0.0, 0.4233], ["N", 0.1667, 0.3333, 0.4233], ["N", 0.3333, 0.6667, 0.4233], ["N", 0.3333, 0.1667, 0.4233], ["N", 0.5, 0.5, 0.4233], ["N", 0.6667, 0.8333, 0.4233], ["N", 0.5, 0.0, 0.4233], ["N", 0.6667, 0.3333, 0.4233], ["N", 0.8333, 0.6667, 0.4233], ["N", 0.8333, 0.1667, 0.4233], ["Ga", 0.0, 0.5, 0.3811], ["Ga", 0.1667, 0.8333, 0.3811], ["Ga", 0.0, 0.0, 0.3811], ["Ga", 0.1667, 0.3333, 0.3811], ["Ga", 0.3333, 0.6667, 0.3811], ["Ga", 0.3333, 0.1667, 0.3811], ["Ga", 0.5, 0.5, 0.3811], ["Ga", 0.6667, 0.8333, 0.3811], ["Ga", 0.5, 0.0, 0.3811], ["Ga", 0.6667, 0.3333, 0.3811], ["Ga", 0.8333, 0.6667, 0.3811], ["Ga", 0.8333, 0.1667, 0.3811], ["N", 0.1667, 0.6667, 0.3672], ["N", 0.3333, 1.0, 0.3672], ["N", 0.1667, 0.1667, 0.3672], ["N", 0.3333, 0.5, 0.3672], ["N", 0.5, 0.8333, 0.3672], ["N", 0.5, 0.3333, 0.3672], ["N", 0.6667, 0.6667, 0.3672], ["N", 0.8333, 1.0, 0.3672], ["N", 0.6667, 0.1667, 0.3672], ["N", 0.8333, 0.5, 0.3672], ["N", 0.0, 0.8333, 0.3672], ["N", 1.0, 0.3333, 0.3672], ["H", 0.3333, 1.0, 0.3453], ["H", 0.1667, 0.1667, 0.3453], ["H", 0.3333, 0.5, 0.3453], ["H", 0.5, 0.8333, 0.3453], ["H", 0.6667, 0.6667, 0.3453], ["H", 0.6667, 0.1667, 0.3453], ["H", 0.8333, 0.5, 0.3453], ["H", 0.0, 0.8333, 0.3453], ["H", 1.0, 0.3333, 0.3453], ["Ga", 0.0044, 0.5054, 0.9995], ["Ga", 0.1672, 0.8339, 0.0012], ["Ga", 0.0031, 0.004, 0.9985], ["Ga", 0.1688, 0.3416, 0.0001], ["Ga", 0.3404, 0.6683, 0.9983], ["Ga", 0.3371, 0.1666, 0.0007], ["Ga", 0.5, 0.4972, 0.0036], ["Ga", 0.67, 0.8328, 0.9998], ["Ga", 0.4978, 0.9953, 0.0012], ["Ga", 0.6647, 0.3329, 0.0015], ["Ga", 0.8392, 0.6706, 0.9976], ["Ga", 0.8324, 0.1723, 0.0004], ["N", 0.1732, 0.6692, 0.0132], ["N", 0.3323, 0.9992, 0.0148], ["N", 0.17, 0.1717, 0.0121], ["N", 0.3345, 0.5029, 0.0151], ["N", 0.5047, 0.832, 0.014], ["N", 0.4996, 0.33, 0.0161], ["N", 0.6721, 0.6664, 0.0133], ["N", 0.8352, 0.0041, 0.0128], ["N", 0.6632, 0.1643, 0.0143], ["N", 0.8358, 0.5032, 0.0127], ["N", 0.0013, 0.8366, 0.0137], ["N", 0.0013, 0.3377, 0.0142], ["Ga", 0.1682, 0.6668, 0.0555], ["Ga", 0.3332, 0.9999, 0.0564], ["Ga", 0.167, 0.1675, 0.0552], ["Ga", 0.3327, 0.5006, 0.0564], ["Ga", 0.5004, 0.8325, 0.0559], ["Ga", 0.4997, 0.3323, 0.0571], ["Ga", 0.6685, 0.6671, 0.0557], ["Ga", 0.8336, 0.0007, 0.0553], ["Ga", 0.666, 0.166, 0.0561], ["Ga", 0.834, 0.5013, 0.0554], ["Ga", 0.9998, 0.8337, 0.0556], ["Ga", 0.0003, 0.3342, 0.056], ["N", 0.0, 0.5, 0.0698], ["N", 0.1667, 0.8333, 0.0698], ["N", 0.0, 0.0, 0.0698], ["N", 0.1667, 0.3333, 0.0698], ["N", 0.3333, 0.6667, 0.0698], ["N", 0.3333, 0.1667, 0.0698], ["N", 0.5, 0.5, 0.0698], ["N", 0.6667, 0.8333, 0.0698], ["N", 0.5, 0.0, 0.0698], ["N", 0.6667, 0.3333, 0.0698], ["N", 0.8333, 0.6667, 0.0698], ["N", 0.8333, 0.1667, 0.0698], ["Ga", 0.0, 0.5, 0.112], ["Ga", 0.1667, 0.8333, 0.112], ["Ga", 0.0, 0.0, 0.112], ["Ga", 0.1667, 0.3333, 0.112], ["Ga", 0.3333, 0.6667, 0.112], ["Ga", 0.3333, 0.1667, 0.112], ["Ga", 0.5, 0.5, 0.112], ["Ga", 0.6667, 0.8333, 0.112], ["Ga", 0.5, 0.0, 0.112], ["Ga", 0.6667, 0.3333, 0.112], ["Ga", 0.8333, 0.6667, 0.112], ["Ga", 0.8333, 0.1667, 0.112], ["N", 0.1667, 0.6667, 0.1258], ["N", 0.3333, 1.0, 0.1258], ["N", 0.1667, 0.1667, 0.1258], ["N", 0.3333, 0.5, 0.1258], ["N", 0.5, 0.8333, 0.1258], ["N", 0.5, 0.3333, 0.1258], ["N", 0.6667, 0.6667, 0.1258], ["N", 0.8333, 1.0, 0.1258], ["N", 0.6667, 0.1667, 0.1258], ["N", 0.8333, 0.5, 0.1258], ["N", 0.0, 0.8333, 0.1258], ["N", 1.0, 0.3333, 0.1258], ["Ga", 0.1667, 0.6667, 0.168], ["Ga", 0.3333, 1.0, 0.168], ["Ga", 0.1667, 0.1667, 0.168], ["Ga", 0.3333, 0.5, 0.168], ["Ga", 0.5, 0.8333, 0.168], ["Ga", 0.5, 0.3333, 0.168], ["Ga", 0.6667, 0.6667, 0.168], ["Ga", 0.8333, 1.0, 0.168], ["Ga", 0.6667, 0.1667, 0.168], ["Ga", 0.8333, 0.5, 0.168], ["Ga", 0.0, 0.8333, 0.168], ["Ga", 1.0, 0.3333, 0.168], ["N", 0.0, 0.5, 0.1818], ["N", 0.1667, 0.8333, 0.1818], ["N", 0.0, 0.0, 0.1818], ["N", 0.1667, 0.3333, 0.1818], ["N", 0.3333, 0.6667, 0.1818], ["N", 0.3333, 0.1667, 0.1818], ["N", 0.5, 0.5, 0.1818], ["N", 0.6667, 0.8333, 0.1818], ["N", 0.5, 0.0, 0.1818], ["N", 0.6667, 0.3333, 0.1818], ["N", 0.8333, 0.6667, 0.1818], ["N", 0.8333, 0.1667, 0.1818], ["Ga", 0.0, 0.5, 0.224], ["Ga", 0.1667, 0.8333, 0.224], ["Ga", 0.0, 0.0, 0.224], ["Ga", 0.1667, 0.3333, 0.224], ["Ga", 0.3333, 0.6667, 0.224], ["Ga", 0.3333, 0.1667, 0.224], ["Ga", 0.5, 0.5, 0.224], ["Ga", 0.6667, 0.8333, 0.224], ["Ga", 0.5, 0.0, 0.224], ["Ga", 0.6667, 0.3333, 0.224], ["Ga", 0.8333, 0.6667, 0.224], ["Ga", 0.8333, 0.1667, 0.224], ["N", 0.1667, 0.6667, 0.2379], ["N", 0.3333, 1.0, 0.2379], ["N", 0.1667, 0.1667, 0.2379], ["N", 0.3333, 0.5, 0.2379], ["N", 0.5, 0.8333, 0.2379], ["N", 0.5, 0.3333, 0.2379], ["N", 0.6667, 0.6667, 0.2379], ["N", 0.8333, 1.0, 0.2379], ["N", 0.6667, 0.1667, 0.2379], ["N", 0.8333, 0.5, 0.2379], ["N", 0.0, 0.8333, 0.2379], ["N", 1.0, 0.3333, 0.2379], ["H", 0.3333, 1.0, 0.2598], ["H", 0.1667, 0.1667, 0.2598], ["H", 0.3333, 0.5, 0.2598], ["H", 0.5, 0.8333, 0.2598], ["H", 0.6667, 0.6667, 0.2598], ["H", 0.6667, 0.1667, 0.2598], ["H", 0.8333, 0.5, 0.2598], ["H", 0.0, 0.8333, 0.2598], ["H", 1.0, 0.3333, 0.2598], ["Al", 0.7164, 0.2625, 0.9392], ["Al", 0.9512, 0.9735, 0.8288], ["O", 0.8133, 0.6035, 0.7756], ["Ge", 0.3746, 0.9264, 0.7267], ["O", 0.1635, 0.4064, 0.6891], ["O", 0.5038, 0.5451, 0.7647], ["Al", 0.1417, 0.978, 0.7182], ["Al", 0.1802, 0.6838, 0.7624], ["O", 0.0267, 0.304, 0.7608], ["O", 0.0392, 0.6804, 0.9046], ["O", 0.7694, 0.3017, 0.7475], ["O", 0.9977, 0.5771, 0.7397], ["O", 0.0178, 0.8448, 0.6962], ["Ge", 0.2196, 0.271, 0.8274], ["Al", 0.8951, 0.26, 0.8905], ["O", 0.8801, 0.7063, 0.957], ["Al", 0.8783, 0.2387, 0.7353], ["Al", 0.022, 0.6817, 0.9409], ["O", 0.8371, 0.2324, 0.963], ["O", 0.0162, 0.5297, 0.959], ["O", 0.1407, 0.3788, 0.8224], ["Al", 0.3236, 0.0136, 0.8758], ["Al", 0.7444, 0.972, 0.7761], ["O", 0.1691, 0.6653, 0.6893], ["O", 0.6052, 0.4225, 0.9163], ["O", 0.7211, 0.6644, 0.8158], ["O", 0.0161, 0.8691, 0.8151], ["O", 0.3021, 0.9469, 0.9107], ["O", 0.9876, 0.9978, 0.9592], ["O", 0.9442, 0.6139, 0.8425], ["O", 0.8728, 0.2642, 0.6955], ["O", 0.1691, 0.8349, 0.9605], ["O", 0.4068, 0.3366, 0.6983], ["O", 0.0102, 0.9645, 0.6436], ["Al", 0.6786, 0.6544, 0.7788], ["O", 0.1886, 0.8777, 0.8548], ["Al", 0.7428, 0.5256, 0.6678], ["O", 0.3579, 0.8312, 0.7603], ["O", 0.4278, 0.6584, 0.6819], ["O", 0.4004, 0.3379, 0.825], ["Al", 0.5911, 0.2443, 0.7361], ["O", 0.315, 0.0292, 0.7924], ["Al", 0.4842, 0.8389, 0.6649], ["O", 0.1023, 0.2542, 0.6428], ["Al", 0.4815, 0.4139, 0.7376], ["O", 0.3764, 0.6509, 0.9596], ["O", 0.9061, 0.0406, 0.798], ["Ge", 0.5977, 0.5618, 0.9024], ["Al", 0.0585, 0.4096, 0.7921], ["O", 0.1458, 0.0852, 0.904], ["O", 0.2966, 0.387, 0.7391], ["O", 0.1781, 0.8349, 0.7317], ["O", 0.5624, 0.027, 0.6481], ["O", 0.6758, 0.8104, 0.9599], ["Al", 0.8565, 0.4254, 0.8381], ["O", 0.3521, 0.8533, 0.816], ["O", 0.2397, 0.3678, 0.8696], ["Al", 0.9239, 0.6865, 0.8071], ["Al", 0.6467, 0.7047, 0.8438], ["Al", 0.1962, 0.877, 0.8136], ["O", 0.6333, 0.3231, 0.9627], ["O", 0.8009, 0.8759, 0.8542], ["Al", 0.5834, 0.0257, 0.8941], ["O", 0.1612, 0.3825, 0.9607], ["O", 0.969, 0.3833, 0.8627], ["Al", 0.7506, 0.92, 0.8874], ["Al", 0.334, 0.5382, 0.7599], ["O", 0.3122, 0.1594, 0.6484], ["Al", 0.2394, 0.3154, 0.7058], ["Al", 0.0857, 0.7006, 0.8684], ["Al", 0.5528, 0.6275, 0.666], ["O", 0.4575, 0.4435, 0.9664], ["O", 0.6579, 0.5928, 0.6873], ["O", 0.6246, 0.0071, 0.7916], ["Al", 0.9649, 0.7811, 0.6614], ["O", 0.3316, 0.7461, 0.6399], ["Al", 0.702, 0.2054, 0.6679], ["O", 0.0952, 0.7236, 0.7915], ["Al", 0.4543, 0.9653, 0.786], ["Al", 0.4209, 0.1968, 0.6843], ["Al", 0.5254, 0.7578, 0.9367], ["Al", 0.003, 0.3307, 0.6662], ["Al", 0.0415, 0.6893, 0.7093], ["O", 0.9157, 0.6022, 0.6805], ["O", 0.7597, 0.0923, 0.8811], ["O", 0.1874, 0.2137, 0.7899], ["O", 0.3356, 0.3293, 0.9233], ["Al", 0.3937, 0.7976, 0.8474], ["O", 0.7366, 0.7294, 0.9081], ["O", 0.692, 0.3587, 0.6481], ["O", 0.656, 0.4353, 0.7339], ["O", 0.5815, 0.536, 0.8649], ["O", 0.219, 0.6442, 0.8605], ["Al", 0.5257, 0.3513, 0.8506], ["O", 0.6123, 0.7975, 0.6464], ["O", 0.5855, 0.217, 0.6945], ["Al", 0.4798, 0.3232, 0.9432], ["O", 0.3899, 0.2018, 0.8729], ["O", 0.2174, 0.5607, 0.7835], ["Al", 0.3393, 0.4709, 0.944], ["O", 0.4664, 0.5948, 0.9177], ["O", 0.1277, 0.1367, 0.6945], ["O", 0.5808, 0.1373, 0.9195], ["O", 0.4549, 0.9636, 0.8675], ["O", 0.3135, 0.0468, 0.704], ["O", 0.4477, 0.8915, 0.6975], ["O", 0.866, 0.9715, 0.9156], ["O", 0.8631, 0.3558, 0.9171], ["Al", 0.1568, 0.6662, 0.6529], ["O", 0.7066, 0.8089, 0.7667], ["Ge", 0.3344, 0.9799, 0.9458], ["Al", 0.8209, 0.4841, 0.752], ["O", 0.0181, 0.2541, 0.9159], ["O", 0.358, 0.1439, 0.9601], ["Al", 0.1568, 0.4598, 0.8566], ["O", 0.456, 0.9456, 0.963], ["O", 0.8434, 0.2196, 0.6443], ["O", 0.813, 0.6725, 0.6406], ["O", 0.6794, 0.3498, 0.8454], ["O", 0.8527, 0.0741, 0.7456], ["O", 0.5079, 0.0675, 0.7464], ["Al", 0.0199, 0.1329, 0.7679], ["Al", 0.2644, 0.2445, 0.8899], ["Al", 0.0303, 0.1003, 0.9254], ["O", 0.9145, 0.4172, 0.8035], ["O", 0.4352, 0.2491, 0.7529], ["Ge", 0.1384, 0.1265, 0.6574], ["O", 0.105, 0.7829, 0.6409], ["O", 0.0986, 0.1174, 0.8449], ["O", 0.5157, 0.7435, 0.8484], ["Al", 0.2826, 0.1443, 0.7726], ["O", 0.0577, 0.4887, 0.6421], ["O", 0.4828, 0.4887, 0.6421], ["Al", 0.8312, 0.8323, 0.9402], ["Al", 0.9952, 0.3616, 0.9435], ["Al", 0.2684, 0.5886, 0.6993], ["O", 0.1256, 0.0633, 0.7487], ["O", 0.5852, 0.875, 0.9076], ["O", 0.2773, 0.6167, 0.7347]]}, "definitions": "The barrier for holes is the channel's valence edge less the insulator's, and that for electrons is the insulator's conduction edge less the channel's. By our own rule, the glass's valence edge passes over one filled level for every 20 anions, which in oxides usually puts it 0.2 to 0.7 eV under the highest, and with nitrogen can put it further. Its conduction edge passes over up to as many empty levels that are spread over fewer than ten atoms.", "run_times": ["r²SCAN and HSE06 on the channel's crystal (4 atoms): 11 s on 16 vCPUs (Intel Xeon).", "melt, quench and vibrations of the glass with PET-MAD, 6 runs (125 atoms): 2,701 to 3,593 s each on 4 vCPUs (AMD EPYC).", "r²SCAN relaxation of the glass in the DFT code, 6 runs (125 atoms): 142 to 636 s each on 16 vCPUs (AMD EPYC, Intel Xeon).", "levels of the glass in the DFT code, once with HSE06 and twice with dielectric-dependent PBE0, 6 runs (125 atoms): 190 to 408 s each on 16 vCPUs (AMD EPYC, Intel Xeon).", "melt and quench of the insulator on the channel with PET-MAD, 10 runs (307 atoms): 1,398 to 2,765 s each on 16 vCPUs (AMD EPYC).", "r²SCAN relaxation of the stack in the DFT code, 10 runs (397 atoms): 320 to 1,260 s each on 16 vCPUs (AMD EPYC, Intel Xeon)."]}